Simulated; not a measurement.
{"what": "Modifying a surface, as before an etch: added Br, on bare Si(100), with buckled dimers (p(2×2))", "coverage": "8 Br atoms in the cell, which is 6.8 per nm², or 1 for each (1×1) cell of the unreconstructed face", "series": "The coverage changes, through 2, 4, 6, 8, 10, 12 and 16 in the cell.", "method": "Plane-wave PAW DFT in our DFT code, with a smooth cutoff centred on 570 eV, a Γ-centred 3×3 mesh, a dipole correction, and Gaussian smearing of 0.02 eV, extrapolated to zero. Slabs and gases were relaxed in r²SCAN+rVV10. RPBE, rev-vdW-DF2 and HSE06 are single points on the r²SCAN+rVV10 structures and lattice, and of those only rev-vdW-DF2 has dispersion. The cell keeps the untreated lattice, so a modified layer can be strained. Energies have no zero-point, thermal or spin–orbit terms, and none is a barrier. Each slab's energy had a search for lower electronic states, spin-polarised ones included (a lighter one in HSE06). Each gas is the lowest of a few shapes, in each functional's own lowest spin, which needn't be the measured ground state.", "starting_surface": "H₁₆Si₅₆, over 118.2 Å². The slab was cut from the bulk crystal, with 7 atomic layers and an H-capped back. The lowest 2 layers and their H are held. The p(2×2) buckling stands in for the real face's closely related c(4×2).", "search": "Basin hopping with short anneals, on the learned potentials PET-MAD-XS and PET-MAD-S (1.6), which have no spin, tried 7,606 structures, with the added atoms on the surface, in its bonds and beneath it. The lowest structures on like materials, from other starting surfaces, at a neighbouring coverage (after a further search) and with other added elements were also tried here, first on a learned potential. The surface's own atoms could move, but none was added or lost. A structure didn't count if a molecule had come off, if two like added atoms had bonded, if one lay among the held atoms, or if it stood over 6 Å above the starting top. DFT calculated 4 of them and relaxed 2, with PET-MAD-S choosing the optimiser's steps. The lowest in this cell needn't be the real surface's form, nor one that it can reach.", "known_errors": "This kind's check against measurements passed for structures, and missed for energies and levels. In r²SCAN+rVV10, 25 bond lengths of adatoms on metals, Si and Ge were off by a mean 1.3% (0.03 Å), and the commonest site was right in all 30 layers, though for I on Ni(100) the lowest structure was a rebuilt one, and not the measured overlayer. It overbound H, O, Cl and I on metals by a mean 12% of the bond to the free atom (0.41 eV in 14 cases, against a mark of 8%), and by 28% in the four with a halogen. On those 14, rev-vdW-DF2 erred by 12% and RPBE by 5%. They take the lowest calculated coverage, which can be below the measured one. In r²SCAN+rVV10, eight changes of a work function, ionisation energy or electron affinity were off by a mean 38% (0.51 eV, against a mark of 25%), and 11 of 12 measured signs were right. The largest error was 87% (2.6 eV), for O on diamond, where the search found a rebuilt layer that the real surface needn't have. No binding energy was checked on a semiconductor. Against nine measured enthalpies of reactions among main-group gases, the bare electronic energies were off by a mean 2% (0.16 eV) in r²SCAN+rVV10, 8% in RPBE, 5% in rev-vdW-DF2 and 2% in HSE06. Against four of tungsten's fluorides, which also lack spin–orbit coupling, r²SCAN+rVV10 overbound by a mean 7% (0.9 eV). Removal energies haven't been checked against measurements, and aren't etch rates. They can jump by several eV between coverages, with how well the hole heals. Of about 1,600 whose remaining atoms another calculation also reached, a fifth were over 10% lower with the rest in its lowest known form. RPBE's removal energies can be far below the others'. In one test each on Si, TiN and HfO₂, relaxing the slabs in RPBE at its own volume raised them by 1, 5 and 19% (up to 0.65 eV), which closed under a fifth of that difference. A second search, twice as hard and from another seed, ended over 0.05 eV a cell above or below the first in 3 of 78 plain overlayers, and in 33 of 76 rebuilt layers. Those 33 differed by a median 3% of the mean reaction energy (0.04 eV), and four by over 10%. On the same structures and one k-point, VASP differed from our DFT code by a mean 0.7% in both 173 reaction energies (0.01 eV) and 100 removal energies (0.03 eV).", "lowest_structure_in_r²SCAN+rVV10": "The added atoms lie on the surface, and break none of its back bonds.", "reaction_energies_eV (negative is downhill)": [{"reaction": "1/2 Br₂(g) → Br(surface)", "mean_from_the_starting_surface": {"r²SCAN+rVV10": -2.46, "RPBE": -1.92, "rev-vdW-DF2": -2.24, "HSE06": -2.26}, "methods_on_its_sign": "they agree", "mean_from_6_to_8_in_the_cell": {"r²SCAN+rVV10": -2.45, "RPBE": -1.81, "rev-vdW-DF2": -2.21, "HSE06": -2.2}}, {"reaction": "Br(g) → Br(surface)", "mean_from_the_starting_surface": {"r²SCAN+rVV10": -3.63, "RPBE": -3.03, "rev-vdW-DF2": -3.48, "HSE06": -3.39}, "methods_on_its_sign": "they agree"}, {"reaction": "HBr(g) → Br(surface) + 1/2 H₂(g)", "mean_from_the_starting_surface": {"r²SCAN+rVV10": -1.94, "RPBE": -1.44, "rev-vdW-DF2": -1.8, "HSE06": -1.71}, "methods_on_its_sign": "they agree"}], "taking_off_an_atom": {"about": "The energy to take one atom of the surface into the gas, alone or with ligands from within 5 Å. PET-MAD-S ranked up to 12 unlike atoms that have enough within that reach, mostly with only their own and the nearest others, and DFT relaxed what the easiest of those left behind. That had no further search, so each value is an upper bound on its reaction's energy in this cell. A lone atom was taken from a modified site. Bonds and moves are net changes, since a like atom can drop into the hole. Only these products were tried.", "from_this_surface": [{"leaves_as": "SiBr(g)", "its_unpaired_electrons_in_r²SCAN+rVV10": 1, "energy_eV": {"r²SCAN+rVV10": 6.14, "RPBE": 4.78, "rev-vdW-DF2": 5.68, "HSE06": 5.77}, "methods_on_the_sign": "they agree", "bonds_cut": {"Si–Si": 3}, "its_ligands": "It had 1 of its 1 ligand already.", "atoms_tried": 2, "largest_move_of_the_rest_Å": 1.46}, {"leaves_as": "SiBr₂(g)", "its_unpaired_electrons_in_r²SCAN+rVV10": 0, "energy_eV": {"r²SCAN+rVV10": 5.6, "RPBE": 3.73, "rev-vdW-DF2": 4.81, "HSE06": 5.05}, "methods_on_the_sign": "they agree", "bonds_cut": {"Si–Si": 3, "Si–Br": 1}, "its_ligands": "It had 1 of its 2 ligands, and took 1 from other atoms.", "atoms_tried": 2, "largest_move_of_the_rest_Å": 0.43, "with_the_rest_in_its_lowest_known_form": {"about": "Another calculation reached a lower structure of the remaining atoms, from another starting surface on the same held atoms. Getting there from this one may take several hops, which weren't calculated.", "energy_eV": {"r²SCAN+rVV10": 5.49, "RPBE": 3.87, "rev-vdW-DF2": 4.7, "HSE06": 4.98}}}, {"leaves_as": "SiBr₄(g)", "its_unpaired_electrons_in_r²SCAN+rVV10": 0, "energy_eV": {"r²SCAN+rVV10": 6.25, "RPBE": 4.18, "rev-vdW-DF2": 5.65, "HSE06": 5.53}, "methods_on_the_sign": "they agree", "bonds_cut": {"Si–Si": 3, "Si–Br": 3}, "its_ligands": "It had 1 of its 4 ligands, and took 3 from other atoms.", "atoms_tried": 1, "largest_move_of_the_rest_Å": 0.59}], "from_the_starting_surface": [{"leaves_as": "Si(g)", "its_unpaired_electrons_in_r²SCAN+rVV10": 2, "energy_eV": {"r²SCAN+rVV10": 6.2, "RPBE": 5.56, "rev-vdW-DF2": 5.83, "HSE06": 6.2}, "methods_on_the_sign": "they agree", "bonds_cut": {"Si–Si": 3}, "atoms_tried": 4, "largest_move_of_the_rest_Å": 0.83}]}, "the_modified_layer": {"about": "All in r²SCAN+rVV10, as means over each group. For the surface's own atoms, two numbers are the values before and after the modification. Bonds are judged by distance. A back bond joins two of the starting surface's atoms, other than H and terminal groups, and counts as broken once it's 25% longer or another atom has gone into it. ICOHP (more negative for a stronger covalent bond, and not a bond energy) and the bond order ICOBI come from our DFT code's own, still provisional projection, and compare only between bonds of the same elements. Bader's charges are left out where their basins are in doubt. Löwdin's depend on the projection, and show only trends.", "added_atoms": [{"atoms": "8 Br, bonded to 1 Si", "height_over_those_Å": 2.1, "Bader_charge_e": -0.68, "Löwdin_charge_e": -0.14, "Br–Si": {"length_Å": 2.221, "ICOHP_eV": -6.51, "ICOBI": 0.95}}], "lowest_and_highest_added_atom_over_the_starting_top_Å": [1.81, 1.82], "mean_distance_to_the_nearest_like_added_atom_Å": {"Br": 3.81}, "the_surface's_atoms": [{"atoms": "8 Si, bonded to 1 Br of the added atoms", "rise_Å": 0.08, "Bader_charge_e": [-0.01, 0.64], "change_of_Löwdin_charge_e": 0.23, "back_bonds_an_atom": {"before": 3.0, "kept": 3.0}, "kept_back_bonds": {"to": "Si", "length_Å": [2.352, 2.375], "ICOHP_eV": [-5.59, -5.28], "ICOBI": [1.001, 0.878]}}], "broken_back_bonds_in_the_cell": 0}, "levels_eV": {"about": "The edges are the highest filled and lowest empty levels on the mesh, from the vacuum over the top face. The whole slab's are often states of its untreated back. They are a thin slab's, which may be surface states, and aren't the bulk's ionisation energy or electron affinity.", "edges": {"r²SCAN+rVV10": {"before": {"whole_slab": [-5.34, -4.99]}, "after": {"whole_slab": [-5.92, -4.66]}}, "HSE06": {"before": {"whole_slab": [-5.5, -4.79]}, "after": {"whole_slab": [-6.23, -4.54]}}}, "rise_of_the_vacuum_level_over_the_held_atoms'_potential": {"r²SCAN+rVV10": 0.43, "RPBE": 0.4, "rev-vdW-DF2": 0.44, "HSE06": 0.51}}, "other_structures": {"others_that_r²SCAN+rVV10_relaxed_to_within_0.01_to_0.2_eV_a_cell": 0, "some_with_other_sites_or_bonds (which needn't be the next lowest)": [{"r²SCAN+rVV10_energy_above_this_one_eV_a_cell": 0.49, "added_atoms": "8 Br bonded to 1 Si. Broken bonds of the surface's own: 2. New ones: 2."}]}, "structure": {"about": "Relaxed in r²SCAN+rVV10, in Cartesian Å, and without its 48 deepest atoms.", "cell": [[10.872, 0.0, 0.0], [0.0, 10.872, 0.0], [0.0, 0.0, 29.0]], "added": ["Br 8.15 0.01 13.04", "Br 2.71 5.44 13.04", "Br 5.43 8.16 13.03", "Br 10.86 2.73 13.03", "Br 2.73 10.86 13.03", "Br 8.17 5.42 13.03", "Br 5.45 2.70 13.03", "Br 0.02 8.14 13.03"], "others": ["Si 8.66 10.37 10.94", "Si 0.51 2.21 10.94", "Si 3.22 4.93 10.94", "Si 5.94 7.65 10.94", "Si 2.21 0.50 10.94", "Si 7.65 5.94 10.94", "Si 4.93 3.22 10.93", "Si 10.37 8.66 10.93", "Si 1.42 4.01 9.73", "Si 4.14 6.73 9.73", "Si 9.58 1.29 9.73", "Si 6.86 9.45 9.73", "Si 4.01 1.42 9.73", "Si 6.73 4.14 9.73", "Si 1.29 9.58 9.73", "Si 9.45 6.86 9.73", "Si 2.72 8.15 8.48", "Si 5.44 10.87 8.48", "Si 0.00 5.44 8.48", "Si 8.15 2.72 8.48", "Si 2.72 2.72 8.25", "Si 5.44 5.44 8.25", "Si 10.87 0.00 8.24", "Si 8.15 8.15 8.24"]}, "run_times": ["r²SCAN+rVV10 relaxation of the starting surface in our DFT code, with other functionals' single points (72 atoms): 426 s on 16 vCPUs (AMD EPYC).", "r²SCAN+rVV10 relaxations of a gas in our DFT code, with other functionals' single points, 8 runs (1 to 5 atoms): 29 to 625 s each on 8 vCPUs (AMD EPYC, Intel Xeon).", "r²SCAN+rVV10 relaxations with the treatment undone, in our DFT code (72 atoms): 198 s on 16 vCPUs (AMD EPYC 9755).", "r²SCAN+rVV10 relaxations of the surfaces that products leave behind, in our DFT code, with other functionals' single points, 3 runs (71 to 78 atoms): 1,084 to 2,634 s each on 16 vCPUs (AMD EPYC, Intel Xeon).", "HSE06 single points in our DFT code, from r²SCAN+rVV10's states, 2 runs (71 to 80 atoms): 52 to 67 s each on one H200.", "basin hopping on the learned potentials PET-MAD-XS and PET-MAD-S (1.6), 3 runs (80 atoms): 763 to 1,403 s each on 16 vCPUs (AMD EPYC, Intel Xeon).", "r²SCAN+rVV10 relaxations of a coverage's candidates in our DFT code, with other functionals' single points (80 atoms): 607 s on 16 vCPUs (AMD EPYC).", "relaxations with a learned potential, and not DFT, 3 runs (80 atoms): 1 s each on one shared H100.", "HSE06 single points in our DFT code, from r²SCAN+rVV10's states (78 atoms): 33 s on one H100."]}